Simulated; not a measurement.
{"formula": "RbTlSnS3", "space_group": "Cmcm", "property": "orbital make-up of the electronic states", "method": {"name": "r²SCAN+rVV10, with Löwdin's projections of the states", "program": "our DFT code", "known_error": "In our tests on 61 crystals, our DFT code and VASP agreed within 0.05 eV on a centre and 1 point on a share nine times in ten, but another choice of orbitals often changes a share by 10 to 60% of itself, and typically moves a centre by 0.1 eV, or by 0.3 for an early metal's d and 0.7 for a metal's p."}, "notes": ["Our DFT code projects the states on free atoms' orbitals, made orthogonal by Löwdin's method, and our own script averages over energy, so counts and shares are approximate.", "A shell's centre is the mean energy of the middle 80% of its filled states, over all its element's atoms, and its marks are the means around their 10% and 90% points. Its count includes its share of the bonds, so a formally empty shell has one too.", "Energies are from the valence-band top, and states are counted down to −17 eV. A shell may have gaps between its marks, so its centre is a mean and needn't be a level. Weight in a distant band can pull a mark far out, and the centre too.", "The shares of the highest filled and the lowest empty state are means over any states that are degenerate with them. Those within 0.3 eV can differ, since a flatter band nearby can outweigh that state.", "The rest of the states lies in shells that aren't named, such as most elements' outer s, or in no orbital, as between the atoms. Most metals' empty p shells aren't projected on, so their neighbours' counts and shares take in part of that weight.", "These states are calculated without spin–orbit coupling, which would split Rb 4p, Sn 5p and Tl 6p.", "The remaining notes are on the crystal's structure and ground state.", "The gap in r²SCAN+rVV10 is typically 20 to 30% too narrow, by our tests."], "values": {"filled_shells": {"Rb 4p": {"electrons_per_atom": 6.0, "centre_eV": -10.3, "lower_mark_eV": -10.6, "upper_mark_eV": -10.2}, "Tl 6s": {"electrons_per_atom": 1.9, "centre_eV": -3.84, "lower_mark_eV": -5.3, "upper_mark_eV": -0.5}, "Tl 6p": {"electrons_per_atom": 0.9, "centre_eV": null, "lower_mark_eV": null, "upper_mark_eV": -1.0}, "Sn 5s": {"electrons_per_atom": 1.2, "centre_eV": -8.29, "lower_mark_eV": -13.4, "upper_mark_eV": -5.5}, "Sn 5p": {"electrons_per_atom": 2.0, "centre_eV": null, "lower_mark_eV": null, "upper_mark_eV": -2.4}, "S 3p": {"electrons_per_atom": 4.8, "centre_eV": -1.87, "lower_mark_eV": -4.7, "upper_mark_eV": -0.4}}, "shares_within_0.3_eV_of_the_valence_band_top_percent": {"S 3p": 83, "Tl 6s": 11, "Sn 5p": 1, "Tl 6p": 1, "Sn 5s": 1, "the rest": 3}, "shares_within_0.3_eV_of_the_conduction_band_bottom_percent": {"S 3p": 35, "Sn 5s": 24, "Sn 5p": 18, "Tl 6p": 4, "Tl 6s": 1, "the rest": 17}, "shares_of_the_highest_filled_state_percent": {"S 3p": 78, "Tl 6s": 16, "Sn 5p": 1, "Tl 6p": 1, "Sn 5s": 1, "the rest": 3}, "shares_of_the_lowest_empty_state_percent": {"S 3p": 30, "Sn 5s": 20, "Sn 5p": 13, "Tl 6p": 9, "Tl 6s": 3, "the rest": 26}}, "structure": {"cell": {"a": 3.916, "b": 23.091, "c": 7.584}, "sites": [["Rb", "4c", 0, 0.168, 0.25], ["Tl", "4c", 0, 0.9964, 0.25], ["Sn", "4c", 0, 0.3567, 0.25], ["S", "4c", 0, 0.7891, 0.25], ["S", "8f", 0, 0.4151, 0.502]], "relaxed_in": "r²SCAN+rVV10", "starting_structure": "a calculated one, made by putting other elements into a structure from the Materials Project or the Crystallography Open Database and relaxing it with the learned potential PET-OMat"}, "ground_state": {"method": "r²SCAN+rVV10", "program": "our DFT code", "energy_above_hull_meV_per_atom": 21, "magnetic_order": "none"}, "notes_on_the_results": {"notes": ["Part of Tl 6p lies far down, among the s bands, which pull its lower mark down to −12.1 eV, and can pull its centre too, which comes out at −4.17 eV, so neither is given as a value.", "Part of Sn 5p lies far down, among the s bands, which pull its lower mark down to −12.3 eV, and can pull its centre too, which comes out at −5.60 eV, so neither is given as a value.", "The highest energy at which Rb 4p holds most of the states is −10.09 eV, and the next band begins 2.90 eV above that.", "The remaining notes are on the crystal's structure and ground state.", "The crystal's relaxation began in space group C2/m with 12 atoms in the primitive cell, and ended within 0.03 Å of the higher symmetry of space group Cmcm."]}, "run_times": {"this_property": ["Our DFT code, r²SCAN+rVV10 single point with density of states (12 atoms, 196 k-points, 1,568-point k-mesh for the density of states): 88 s on 16 vCPUs (Intel Xeon)."]}}